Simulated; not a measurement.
{"material": "amorphous Si₀.₆B₀.₄O₀.₇₂N₀.₇₂ on Ge", "family": "amorphous insulators on silicon, germanium and other cubic channels", "design": {"channel": "Ge", "host": "Si", "guest": "B", "share": 0.4, "nitrogen": 0.5}, "what": "one cell of amorphous Si₀.₆B₀.₄O₀.₇₂N₀.₇₂", "formula": "B22N40O39Si33", "method": "Quenched from the melt with the learned potential PET-MAD, which also gave the vibrations, and relaxed with its cell in r²SCAN (our DFT code). The gap with vibrations is from one snapshot, so its difference from the gap at rest is noisy. A gap is at Γ. It passes over one filled level for every 20 anions, and up to as many empty ones that are spread over fewer than ten atoms. The optical permittivity is from r²SCAN in VASP.", "check_against_measurements": {"summary": "This method failed its check, against internal photoemission from one group on 12 channels and photoemission from seven groups on silicon. Between channels, a change in the insulator's conduction edge over the channel's valence edge was 0.68 eV off (root mean square), where 0.5 was allowed and predicting no change gives 0.70. A change of insulator was 0.69 eV off for electrons, against 0.64, and 0.87 for holes, against 0.92. Without silica, both were about twice as far off as predicting no change. Against internal photoemission, the conduction edges of insulators other than silica lay 0.5 eV too low on silicon, on average, and 0.5 eV too high on germanium. Barriers for holes were 0.7 eV too high on average, and Al₂O₃'s and HfO₂'s on silicon 0.9 to 2.3 eV too high. Nine of the alloy channels weren't compared, SiGe among them. The channel's gap, which the barrier for electrons subtracts, is unchecked, as are the density, the permittivity and the bonds.", "properties": {}}, "caveats": ["By our own rule, a cell is partly crystallised if its cations' strongest Bragg peak is over half a perfect crystal's. Glassy ones have 0.15 to 0.4 of it, and some lie between.", "The hybrid's gaps of these glasses can miss those of real films by about 2 eV either way. Silica's is 9.9 eV against a measured 8.9 (Afanas'ev and Stesmans, 2000)."], "quench_ps": 13.8, "partly_crystallised": false, "density_g_cm3": 2.267, "optical_permittivity_zz": 2.77, "gap_ev": {"r2scan": 4.47, "hse06": 5.379, "dielectric_dependent_pbe0": 7.139, "dielectric_dependent_pbe0_with_vibrations": 6.919}, "cations": {"B": {"anions_around": 2.864, "median_bond_angstrom": 1.425}, "Si": {"anions_around": 3.97, "median_bond_angstrom": 1.697}}, "largest_force_left_ev_angstrom": 0.05, "structure_from_learned_potential": {"lattice_angstrom": [[11.987, 0.0, 0.0], [0.0, 11.987, 0.0], [0.0, 0.0, 11.987]], "sites_fractional": [["B", 0.3096, 0.9941, 0.472], ["O", 0.4481, 0.4888, 0.9724], ["O", 0.3491, 0.6717, 0.0686], ["B", 0.147, 0.4795, 0.12], ["N", 0.0597, 0.1926, 0.1998], ["O", 0.724, 0.3518, 0.5795], ["N", 0.7449, 0.9414, 0.6375], ["O", 0.2518, 0.1508, 0.3021], ["Si", 0.4991, 0.3636, 0.9969], ["Si", 0.4247, 0.7635, 0.1381], ["N", 0.2336, 0.0019, 0.5481], ["Si", 0.1265, 0.6106, 0.2855], ["B", 0.7657, 0.3378, 0.3131], ["O", 0.7963, 0.0725, 0.0248], ["O", 0.6703, 0.351, 0.7867], ["N", 0.7589, 0.9989, 0.3916], ["Si", 0.0455, 0.1138, 0.8628], ["B", 0.8192, 0.6898, 0.2398], ["N", 0.2359, 0.9686, 0.0073], ["O", 0.6383, 0.7981, 0.9758], ["Si", 0.7496, 0.7589, 0.8859], ["O", 0.546, 0.2876, 0.4788], ["O", 0.0817, 0.9974, 0.1377], ["B", 0.1722, 0.5484, 0.5998], ["Si", 0.571, 0.6606, 0.5265], ["N", 0.5123, 0.986, 0.6826], ["O", 0.3947, 0.045, 0.1682], ["Si", 0.6834, 0.0509, 0.0969], ["Si", 0.1282, 0.1951, 0.3297], ["B", 0.5182, 0.8266, 0.9431], ["N", 0.5228, 0.272, 0.8951], ["O", 0.0249, 0.7557, 0.8142], ["N", 0.2586, 0.566, 0.335], ["N", 0.3535, 0.8255, 0.6302], ["O", 0.612, 0.3805, 0.0701], ["O", 0.99, 0.2102, 0.7826], ["B", 0.614, 0.2575, 0.8167], ["N", 0.3977, 0.0669, 0.926], ["Si", 0.42, 0.9009, 0.7332], ["O", 0.1177, 0.5847, 0.1527], ["Si", 0.3736, 0.0997, 0.2903], ["O", 0.0076, 0.9872, 0.8255], ["N", 0.4901, 0.8069, 0.831], ["B", 0.1174, 0.3712, 0.493], ["B", 0.2934, 0.3382, 0.0816], ["N", 0.8686, 0.4075, 0.2942], ["O", 0.0794, 0.7379, 0.2884], ["Si", 0.6356, 0.0442, 0.6801], ["B", 0.4637, 0.2855, 0.4013], ["N", 0.7564, 0.2427, 0.3884], ["O", 0.6295, 0.5408, 0.4881], ["O", 0.4015, 0.3056, 0.0734], ["Si", 0.3753, 0.5404, 0.0765], ["Si", 0.9224, 0.392, 0.162], ["Si", 0.0212, 0.7199, 0.6826], ["N", 0.1564, 0.3269, 0.3868], ["B", 0.5613, 0.5968, 0.1792], ["Si", 0.9829, 0.8645, 0.8833], ["B", 0.6469, 0.4255, 0.1674], ["O", 0.69, 0.1292, 0.2062], ["B", 0.0059, 0.0243, 0.4542], ["N", 0.7926, 0.6367, 0.9292], ["O", 0.4608, 0.1951, 0.3285], ["Si", 0.9073, 0.5181, 0.3766], ["N", 0.2609, 0.4546, 0.0887], ["B", 0.9173, 0.2971, 0.8026], ["N", 0.5578, 0.7144, 0.1633], ["N", 0.2833, 0.9448, 0.7725], ["Si", 0.6746, 0.2498, 0.5094], ["O", 0.6638, 0.9272, 0.1443], ["N", 0.0111, 0.1357, 0.002], ["B", 0.1976, 0.7332, 0.5543], ["B", 0.0528, 0.104, 0.1166], ["O", 0.2145, 0.2579, 0.0919], ["Si", 0.7364, 0.1146, 0.33], ["B", 0.8449, 0.3546, 0.0043], ["N", 0.8552, 0.2854, 0.9076], ["N", 0.0566, 0.5739, 0.6443], ["N", 0.4397, 0.6718, 0.4675], ["Si", 0.2307, 0.9005, 0.647], ["N", 0.8706, 0.5198, 0.5131], ["N", 0.6849, 0.7612, 0.7617], ["N", 0.4507, 0.8667, 0.0403], ["O", 0.5811, 0.0855, 0.0203], ["Si", 0.3334, 0.6881, 0.3742], ["O", 0.0389, 0.5362, 0.3572], ["N", 0.1994, 0.4497, 0.5341], ["O", 0.0182, 0.3603, 0.5452], ["N", 0.6945, 0.1282, 0.5757], ["O", 0.9253, 0.0373, 0.533], ["O", 0.8485, 0.6322, 0.3251], ["Si", 0.788, 0.0234, 0.5278], ["Si", 0.1282, 0.8416, 0.3616], ["N", 0.8664, 0.4671, 0.0454], ["N", 0.8535, 0.2823, 0.1039], ["Si", 0.3736, 0.9895, 0.0457], ["Si", 0.76, 0.8006, 0.6435], ["Si", 0.6677, 0.7957, 0.1199], ["O", 0.6584, 0.5386, 0.1834], ["N", 0.3759, 0.9812, 0.3766], ["O", 0.8477, 0.8525, 0.8989], ["Si", 0.8768, 0.1797, 0.0094], ["Si", 0.9622, 0.4631, 0.6163], ["O", 0.4627, 0.5352, 0.1838], ["O", 0.3866, 0.3723, 0.3945], ["O", 0.8916, 0.7515, 0.6481], ["N", 0.8939, 0.3906, 0.7258], ["O", 0.0563, 0.865, 0.9968], ["O", 0.7371, 0.5385, 0.682], ["Si", 0.2649, 0.4313, 0.4043], ["N", 0.2233, 0.7639, 0.4414], ["Si", 0.7533, 0.4055, 0.6988], ["Si", 0.3847, 0.6941, 0.6038], ["N", 0.2548, 0.635, 0.6042], ["B", 0.1264, 0.939, 0.0477], ["B", 0.1118, 0.2817, 0.1364], ["O", 0.6724, 0.3572, 0.2531], ["N", 0.6241, 0.1373, 0.7976], ["Si", 0.7467, 0.5791, 0.5515], ["N", 0.7066, 0.7183, 0.5373], ["N", 0.1228, 0.8021, 0.622], ["B", 0.5651, 0.7436, 0.7519], ["O", 0.0564, 0.1179, 0.4117], ["B", 0.3205, 0.8925, 0.307], ["N", 0.0659, 0.3916, 0.1362], ["B", 0.8317, 0.56, 0.9902], ["Si", 0.2671, 0.032, 0.8782], ["N", 0.366, 0.7859, 0.2671], ["N", 0.5157, 0.677, 0.6624], ["N", 0.7917, 0.7469, 0.1535], ["O", 0.2111, 0.9153, 0.2829], ["O", 0.1783, 0.1293, 0.849], ["O", 0.0327, 0.9177, 0.4157], ["Si", 0.5234, 0.1284, 0.9047]]}, "structure_after_r2scan": {"lattice_angstrom": [[11.93, -0.107, 0.062], [-0.107, 11.931, -0.042], [0.062, -0.042, 12.089]], "sites_fractional": [["B", 0.3104, 0.9997, 0.4724], ["O", 0.4487, 0.488, 0.9747], ["O", 0.3489, 0.6707, 0.0711], ["B", 0.1447, 0.4801, 0.1205], ["N", 0.0548, 0.1929, 0.1988], ["O", 0.7192, 0.3512, 0.5839], ["N", 0.7478, 0.942, 0.6385], ["O", 0.2516, 0.1538, 0.2916], ["Si", 0.4971, 0.3622, 0.9992], ["Si", 0.4257, 0.7637, 0.1394], ["N", 0.236, 0.0061, 0.5505], ["Si", 0.127, 0.6094, 0.2875], ["B", 0.759, 0.3372, 0.3132], ["O", 0.7992, 0.0702, 0.0226], ["O", 0.6716, 0.3565, 0.7927], ["N", 0.7609, 0.9979, 0.3934], ["Si", 0.0495, 0.1162, 0.8634], ["B", 0.8198, 0.6892, 0.2386], ["N", 0.2366, 0.968, 0.0087], ["O", 0.6385, 0.7934, 0.9751], ["Si", 0.7485, 0.7574, 0.8835], ["O", 0.5425, 0.2841, 0.4821], ["O", 0.0798, 0.9975, 0.136], ["B", 0.1719, 0.5486, 0.5967], ["Si", 0.5712, 0.6597, 0.5266], ["N", 0.5183, 0.9828, 0.6958], ["O", 0.3978, 0.0431, 0.1687], ["Si", 0.6868, 0.0494, 0.0966], ["Si", 0.1282, 0.1965, 0.3245], ["B", 0.5171, 0.8229, 0.9438], ["N", 0.524, 0.271, 0.8978], ["O", 0.0243, 0.7554, 0.8128], ["N", 0.259, 0.5678, 0.3368], ["N", 0.3553, 0.8279, 0.6318], ["O", 0.6083, 0.3774, 0.0742], ["O", 0.9958, 0.2119, 0.7831], ["B", 0.6177, 0.26, 0.8213], ["N", 0.4017, 0.0642, 0.9281], ["Si", 0.4207, 0.898, 0.7391], ["O", 0.1185, 0.5855, 0.1555], ["Si", 0.3736, 0.1026, 0.2879], ["O", 0.011, 0.9881, 0.8257], ["N", 0.4877, 0.8012, 0.8333], ["B", 0.1167, 0.3702, 0.49], ["B", 0.2879, 0.3369, 0.0783], ["N", 0.8615, 0.4086, 0.2917], ["O", 0.0789, 0.736, 0.294], ["Si", 0.6405, 0.0444, 0.6851], ["B", 0.4639, 0.2879, 0.4017], ["N", 0.7519, 0.2428, 0.3898], ["O", 0.6276, 0.5387, 0.4895], ["O", 0.3959, 0.3031, 0.0719], ["Si", 0.3744, 0.5393, 0.078], ["Si", 0.9166, 0.3946, 0.1596], ["Si", 0.0217, 0.7205, 0.6817], ["N", 0.1583, 0.3273, 0.3843], ["B", 0.5595, 0.5948, 0.1807], ["Si", 0.9835, 0.8646, 0.8823], ["B", 0.6415, 0.4225, 0.1714], ["O", 0.6975, 0.1252, 0.2073], ["B", 0.0082, 0.0249, 0.4538], ["N", 0.7908, 0.634, 0.9226], ["O", 0.4608, 0.2003, 0.3253], ["Si", 0.9042, 0.5183, 0.3746], ["N", 0.2583, 0.4536, 0.0888], ["B", 0.9191, 0.2962, 0.8002], ["N", 0.5579, 0.7123, 0.1628], ["N", 0.2836, 0.9451, 0.7744], ["Si", 0.6716, 0.2485, 0.5118], ["O", 0.6671, 0.9245, 0.1414], ["N", 0.0129, 0.1382, 0.0017], ["B", 0.1979, 0.7361, 0.5531], ["B", 0.0512, 0.1038, 0.1157], ["O", 0.2056, 0.2579, 0.084], ["Si", 0.7379, 0.1128, 0.3316], ["B", 0.8445, 0.3554, 0.0004], ["N", 0.8576, 0.2846, 0.9049], ["N", 0.0555, 0.5743, 0.641], ["N", 0.4424, 0.6767, 0.4666], ["Si", 0.2333, 0.904, 0.6478], ["N", 0.869, 0.5188, 0.5108], ["N", 0.6838, 0.7613, 0.7613], ["N", 0.4522, 0.8655, 0.0407], ["O", 0.5846, 0.0869, 0.0231], ["Si", 0.3353, 0.6917, 0.3746], ["O", 0.0373, 0.5328, 0.356], ["N", 0.1994, 0.449, 0.5328], ["O", 0.0152, 0.3592, 0.5395], ["N", 0.6943, 0.1269, 0.5768], ["O", 0.9272, 0.041, 0.5323], ["O", 0.8489, 0.6343, 0.3248], ["Si", 0.7895, 0.0243, 0.5286], ["Si", 0.1293, 0.8416, 0.364], ["N", 0.8648, 0.4691, 0.0424], ["N", 0.8495, 0.2837, 0.0995], ["Si", 0.3752, 0.9878, 0.0466], ["Si", 0.7613, 0.8005, 0.6443], ["Si", 0.6698, 0.7923, 0.1176], ["O", 0.6555, 0.536, 0.1882], ["N", 0.3744, 0.987, 0.3758], ["O", 0.8474, 0.8525, 0.8982], ["Si", 0.878, 0.1809, 0.0071], ["Si", 0.9609, 0.4618, 0.6121], ["O", 0.4595, 0.533, 0.185], ["O", 0.3897, 0.3762, 0.3965], ["O", 0.8924, 0.7516, 0.6478], ["N", 0.8946, 0.3888, 0.7233], ["O", 0.0546, 0.8644, 0.9952], ["O", 0.739, 0.5394, 0.6817], ["Si", 0.2665, 0.4328, 0.4046], ["N", 0.2262, 0.7684, 0.4425], ["Si", 0.7536, 0.4063, 0.7006], ["Si", 0.3849, 0.6962, 0.6026], ["N", 0.2538, 0.6372, 0.5999], ["B", 0.1253, 0.9382, 0.0476], ["B", 0.1038, 0.2822, 0.1325], ["O", 0.6644, 0.3535, 0.2564], ["N", 0.6311, 0.1396, 0.8015], ["Si", 0.746, 0.5777, 0.552], ["N", 0.7074, 0.7173, 0.5389], ["N", 0.1245, 0.8036, 0.6222], ["B", 0.5635, 0.7416, 0.7518], ["O", 0.0605, 0.1168, 0.4084], ["B", 0.3208, 0.8964, 0.3062], ["N", 0.0607, 0.3927, 0.1343], ["B", 0.8317, 0.561, 0.9857], ["Si", 0.2695, 0.0315, 0.8811], ["N", 0.3681, 0.7897, 0.268], ["N", 0.5142, 0.6761, 0.6613], ["N", 0.7926, 0.7424, 0.1509], ["O", 0.2109, 0.9146, 0.2823], ["O", 0.1837, 0.1308, 0.8523], ["O", 0.0334, 0.9167, 0.4187], ["Si", 0.5286, 0.1272, 0.9069]]}, "run_times": ["r²SCAN and HSE06 on the channel's crystal in our DFT code (8 atoms): 44 s on 16 vCPUs (Intel Xeon).", "melt, quench and vibrations of the glass with PET-MAD, 6 runs (134 atoms): 2,565 to 3,136 s each on 4 vCPUs (AMD EPYC).", "r²SCAN relaxation of the glass in our DFT code, 6 runs (134 atoms): 119 to 272 s each on 16 vCPUs (AMD EPYC).", "levels of the glass in our DFT code, once with HSE06 and twice with dielectric-dependent PBE0, 6 runs (134 atoms): 158 to 208 s each on 16 vCPUs (AMD EPYC).", "melt and quench of the insulator on the channel with PET-MAD, 10 runs (264 atoms): 632 to 1,518 s each on 16 vCPUs (AMD EPYC, Intel Xeon).", "r²SCAN relaxation of the stack in our DFT code, 10 runs (264 atoms): 298 to 759 s each on 16 vCPUs (AMD EPYC, Intel Xeon)."]}